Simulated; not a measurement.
{"formula": "Ag5PdTe6", "space_group": "C2/m", "property": "orbital make-up of the electronic states", "method": {"name": "r²SCAN+rVV10, with Löwdin's projections of the states", "program": "our DFT code", "known_error": "In our tests on 61 crystals, our DFT code and VASP agreed within 0.05 eV on a centre and 1 point on a share nine times in ten, but another choice of orbitals often changes a share by 10 to 60% of itself, and typically moves a centre by 0.1 eV, or by 0.3 for an early metal's d and 0.7 for a metal's p."}, "notes": ["Our DFT code projects the states on free atoms' orbitals, made orthogonal by Löwdin's method, and our own script averages over energy, so counts and shares are approximate.", "A shell's centre is the mean energy of the middle 80% of its filled states, over all its element's atoms, and its marks are the means around their 10% and 90% points. Its count includes its share of the bonds, so a formally empty shell has one too.", "Energies are from the Fermi level, and states are counted down to −12 eV, or −17 for Te 5s and Te 5p. A shell may have gaps between its marks, so its centre is a mean and needn't be a level. Weight in a distant band can pull a mark far out, and the centre too.", "Densities of states are of both spins, and are converged to about 5%, except beside narrow peaks and in dips. Those at the Fermi level are averaged over about 0.1 eV, so beside a steep edge they take in its tail.", "The rest of the states lies in shells that aren't named, such as most elements' outer s, or in no orbital, as between the atoms. Most metals' empty p shells aren't projected on, so their neighbours' counts and shares take in part of that weight.", "These states are calculated without spin–orbit coupling, which would split Te 5p."], "structure": {"cell": {"a": 7.054, "b": 12.223, "c": 7.123, "beta": 110.13}, "sites": [["Ag", "2a", 0, 0, 0], ["Ag", "4g", 0, 0.3351, 0], ["Ag", "4h", 0, 0.169, 0.5], ["Pd", "2d", 0, 0.5, 0.5], ["Te", "4i", 0.2584, 0, 0.7222], ["Te", "8j", 0.2318, 0.3414, 0.7486]], "relaxed_in": "r²SCAN+rVV10", "starting_structure": "a calculated one from the Alexandria database"}, "values": {"filled_shells": {"Ag 4d": {"electrons_per_atom": 9.8, "centre_eV": -4.55, "lower_mark_eV": -5.4, "upper_mark_eV": -3.2}, "Pd 4d": {"electrons_per_atom": 9.2, "centre_eV": -3.47, "lower_mark_eV": -5.1, "upper_mark_eV": -1.9}, "Te 5s": {"electrons_per_atom": 1.9, "centre_eV": -11.48, "lower_mark_eV": -12.2, "upper_mark_eV": -7.1}, "Te 5p": {"electrons_per_atom": 4.5, "centre_eV": -3.02, "lower_mark_eV": -5.6, "upper_mark_eV": -0.6}}, "states_at_the_fermi_level_per_eV_per_atom": 0.49, "mean_states_per_eV_per_atom_in_ranges_from_the_fermi_level": {"−1.5 to 0 eV": 0.55, "−0.3 to 0 eV": 0.49, "0 to 0.3 eV": 0.45, "0 to 1.5 eV": 0.4}, "shares_at_the_fermi_level_percent": {"Te 5p": 76, "Ag 4d": 12, "Pd 4d": 5, "Te 5s": 1, "the rest": 6}, "states_at_the_fermi_level_per_eV_per_atom_of_its_element": {"Ag 4d": 0.14, "Pd 4d": 0.29, "Te 5s": 0.014, "Te 5p": 0.74}}, "ground_state": {"method": "r²SCAN+rVV10", "program": "our DFT code", "energy_above_hull_meV_per_atom": 50, "magnetic_order": "none"}, "notes_on_the_results": {"notes": ["Within 1.5 eV of the Fermi level the density of states, per eV and atom and averaged over about 0.1 eV, is highest (0.62) at the lower end of that range. Within 1.5 eV of the Fermi level it is lowest (0.11) at the upper end of that range."]}, "run_times": {"this_property": ["Our DFT code, r²SCAN+rVV10 single point with density of states (12 atoms, 6×6×6 k-mesh, 1,210-point k-mesh for the density of states): 1.9 min on 16 vCPUs (Intel Xeon)."]}}